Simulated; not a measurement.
{"formula": "Ca2CuGa6", "space_group": "P-3m1", "property": "relaxed structure and formation energy", "method": {"name": "r²SCAN", "program": "dft", "known_error": "On alloys and other crystals with few anions or none in our tests, it missed measured formation enthalpies by 0.05 eV per atom and volumes by 1.5% on average. Its competing phases and elements may have used any of our builds. Put on one zero, their energies agreed within 0.13 meV per atom in nine of ten, but about one magnetic run in fifty ended in another state."}, "notes": ["A learned potential took the relaxation's first steps, and DFT finished it. No distortion of lower symmetry was looked for, except any that an order of spins or orbitals brings, so the crystal may be unstable against one.", "The hull is built from a list of measured and predicted phases of these elements, in the same method. Most of those were relaxed by a learned potential and then loosely by DFT, which in a few left the potential's cell as it was.", "In our tests the cohesive energies of 22 transition metals missed by 0.4 eV per atom on average, and a compound carries its elements' errors in proportion.", "The states at the Fermi level are averaged over about 0.1 eV.", "The formation energy is relative to fcc Ca, fcc Cu and α-Ga.", "Our list of phases has no other structure of this formula, so none was compared."], "structure": {"cell": {"a": 5.766, "c": 5.869}, "sites": [["Ca", "2d", "1/3", "2/3", 0.1358], ["Cu", "1a", 0, 0, 0], ["Ga", "6i", 0.1711, 0.8289, 0.6731]], "relaxed_in": "r²SCAN", "before_relaxation": {"source": "a calculated one from the Alexandria database", "space_group": "P-3m1", "cell": {"a": 5.903, "c": 5.815}, "sites": [["Ca", "2d", "1/3", "2/3", 0.1447], ["Cu", "1a", 0, 0, 0], ["Ga", "6i", 0.1729, 0.8271, 0.6747]]}}, "values": {"formation_energy_eV_per_atom": -0.378, "energy_above_hull_meV_per_atom": 81, "cohesive_energy_eV_per_atom": 3.17, "band_gap_eV": 0.0, "states_at_fermi_level_per_eV_per_atom": 0.4, "unenhanced_sommerfeld_coefficient_mJ_per_K2_per_mol_of_atoms": 0.94, "density_g_per_cm3": 5.52, "volume_Å3_per_atom": 18.77, "magnetic_order": "none", "dimensions_of_bonding": 3, "is_polar": false, "nearest_neighbours_Å": {"Cu–Ga": 2.57, "Ca–Ga": 3.09}, "neighbours": {"Ca": "12 Ga (6 at 3.09, 3 at 3.16 and 3 at 3.54 Å), 3 Cu at 3.42 Å and 3 Ca at 3.69 Å", "Cu": "6 Ga at 2.57 Å and 6 Ca at 3.42 Å [icosahedron]", "Ga": "1 Cu at 2.57 Å, 6 Ga (2 at 2.65, 2 at 2.81 and 2 at 2.96 Å) and 4 Ca (2 at 3.09, 1 at 3.16 and 1 at 3.54 Å)"}, "lowest_mixture_of_other_formulas": [{"formula": "Ca2CuGa7", "space_group": "P4mm", "share_of_atoms": 0.556, "formation_energy_eV_per_atom": -0.433, "structure_is_by_analogy": true}, {"formula": "CaCuGa3", "space_group": "Cmcm", "share_of_atoms": 0.278, "formation_energy_eV_per_atom": -0.424, "structure_is_from": "Alexandria"}, {"formula": "CaGa2", "space_group": "P6_3/mmc", "share_of_atoms": 0.167, "formation_energy_eV_per_atom": -0.601, "structure_is_from": "the Materials Project"}], "energy_above_that_mixture_meV_per_atom": 81}, "notes_on_the_results": {"notes": ["No moments survive from a start with parallel spins."]}, "run_times": {"relaxation_and_ground_state": ["The learned potential PET-MAD, first guess at the structure, which DFT may not use (9 atoms): 16 s on 4 vCPUs (AMD EPYC).", "r²SCAN single point, 4 runs (9 atoms): from 8 s (180 k-points, light settings) to 18 s (675 k-points) on 4 vCPUs (AMD EPYC), summing to 49 s.", "r²SCAN relaxation, 2 runs (9 atoms): 9 s (336 k-points, 5 steps) and 11 s (675 k-points, 4 steps) on 16 vCPUs (AMD EPYC).", "r²SCAN single point with band energies (9 atoms, 336 k-points, bands at 189 k-points): 11 s on 16 vCPUs (AMD EPYC).", "Together these used 13 vCPU-minutes."]}}